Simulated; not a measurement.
{"formula": "Tl2PbSnF6", "space_group": "P1", "property": "Mössbauer parameters", "of": {"nucleus": "119Sn"}, "method": {"name": "r²SCAN", "program": "dft", "known_error": "In our tests its isomer shifts missed 27 measured ones by 0.12 mm/s on average, and its splittings were typically a quarter off, and too large for tin(II)."}, "notes": ["The parameters are for atoms at rest. Velocities are for the γ ray of 23.87 keV. The splitting has the sign of eQVzz, for the excited level's tabulated quadrupole moment Q of −132 mb (Stone, IAEA, INDC(NDS)-0833, 2021).", "The isomer shift is against CaSnO₃ or SnO₂, from the density at the nucleus by a straight line that is fitted to the measured shifts of 27 sites. How well it ranks similar crystals hasn't been tested.", "Spin–orbit coupling is left out, which can move the gradients at and beside Tl, Pb and Sn. In our tests it moved some heavy elements' by next to nothing, and Bi's in Bi₂Se₃ by over half.", "The remaining notes are on the crystal's structure and ground state.", "Without spin–orbit coupling, the gap in r²SCAN of a halide of Tl or Pb is typically about 10% too narrow.", "With spin–orbit coupling a gap in r²SCAN is usually too narrow, so it needn't be nearer the real one than the gap without."], "values": {"sites": {"Sn": {"isomer_shift_mm_per_s": 3.28, "quadrupole_splitting_mm_per_s": 1.85, "Vzz_1e21_V_per_m2": -22.4, "asymmetry": 0.03, "Vzz_axis": "at 16° to its shortest bond (to F)"}}}, "structure": {"cell": {"a": 6.664, "b": 6.111, "c": 6.646, "alpha": 68.47, "beta": 54.4, "gamma": 69.36}, "sites": [["Tl", "1a", 0, 0, 0], ["Tl", "1a", 0.4923, 0.5064, 0.4988], ["Pb", "1a", 0.254, 0.2554, 0.2567], ["Sn", "1a", 0.769, 0.746, 0.7556], ["F", "1a", 0.1232, 0.8922, 0.5614], ["F", "1a", 0.0594, 0.3869, 0.6338], ["F", "1a", 0.43, 0.6008, 0.1166], ["F", "1a", 0.6282, 0.0553, 0.9231], ["F", "1a", 0.5391, 0.1253, 0.3617], ["F", "1a", 0.8838, 0.6035, 0.0167]], "relaxed_in": "r²SCAN", "starting_structure": "a calculated one from the Alexandria database"}, "ground_state": {"method": "r²SCAN", "program": "dft", "energy_above_hull_meV_per_atom": 25, "magnetic_order": "none"}, "notes_on_the_results": {"notes": ["By Löwdin's projections, Sn's valence shell holds 1.65 s and 1.19 p electrons, of which the p orbital along the axis of Vzz holds 0.55 electrons, and the two across it 0.32 each on average. These counts move charge from anions to cations, so they compare only between sites with like neighbours, and to about 0.03 electron. In our tests such counts followed large changes of a gradient, but not always those of about 10%. In a few test crystals an s electron was worth about +3.6 mm/s of shift, and a p electron −0.4."]}, "run_times": {"this_property": ["r²SCAN single point with electric field gradients (10 atoms, 210 k-points): 17 s on 16 vCPUs (Intel Xeon).", "r²SCAN single point (10 atoms, 210 k-points): 18 s on 16 vCPUs (Intel Xeon).", "Together these used 9.3 vCPU-minutes."]}}